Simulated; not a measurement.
{"material": "amorphous C₈₅Si₁₅ at 2.106 g/cm³", "family": "covalent amorphous films", "design": {"base": "C", "second": "Si", "second_percent": 15, "third": null, "third_percent": 0, "fourth": null, "fourth_percent": 0, "packing": 69}, "nominal_atomic_percent": {"C": 85.0, "Si": 15.0}, "method": "One cell of this glass, which learned potentials quenched from the melt and DFT then relaxed. One cell's values scatter about the glass's. Springs hindered gas molecules from forming while it was hot, and where there is Si they also hinder any O from bonding to C or H. The density is an input. So fast a quench leaves far more dangling bonds than a real film has, and the composition may really crystallise or unmix. VASP then calculated the cells in r²SCAN+rVV10 at one k-point, without spin. A cell counts as relaxed if no force is over 0.15 eV/Å. A learned potential proposes how the ions follow a strain or a field, and directions in which it slides are pinned. That can leave one cell's modulus a fifth too high. The moduli are Voigt's averages, an upper bound. Neighbours are counted within 0.4 Å of the sum of their covalent radii but not across four-membered rings, and their means are over the atoms other than hydrogen. The mean bond length averages each kind of bond's median, and leaves out bonds to hydrogen. The formation energy is from the elements' crystals and molecules, whose runs had their own cutoff and k-meshes, with no correction. The electrons' responses are plain r²SCAN's. The spectrum is of independent electrons on a finer mesh, with the empty bands raised by HSE06's shift. The index is at 633 nm, from ε∞ in a finite field, with that spectrum's dispersion. A defect's absorption can pull a cell's index below √ε∞.", "check_against_measurements": {"summary": "Against measurements on deposited films, at their measured densities, this method's mean error, and its root-mean-square error in a change, were: Young's modulus 15% high and 31% (9 cases, and 4 with no value); index 31% high and 76% (10 cases, and 7 with no value); dielectric constant κ 4% low and 23% (13 cases, and 1 with no value). Over amorphous materials of all sorts, they were 1% high and 2% for 50 bond lengths, and 1% high and 13% for 53 coordination numbers. The index did no better than predicting no change. No formation energy or thermal conductivity was compared.", "properties": {"Young's modulus": {"bar": "missed, with an error in a change of 31%, against a bar of 22% and 143% for predicting no change", "least_change_taken_as_resolved": "37%"}, "dielectric constant κ": {"bar": "missed, with an error in a change of 23%, against a bar of 15% and 40% for predicting no change", "least_change_taken_as_resolved": "27%"}, "mean bond length": {"bar": "missed, with an error in a change of 2.7% among films, against a bar of 2% and 22% for predicting no change", "least_change_taken_as_resolved": "4%"}, "mean coordination number": {"bar": "missed, with an error in a change of 13% (15% among films), against a bar of 10% and 69% for predicting no change", "least_change_taken_as_resolved": "17%"}}, "failed": {"refractive index": "an error in a change of 76%, against a bar of 3.5% and 18% for predicting no change"}}, "atoms_in_the_cell": {"C": 85, "Si": 15}, "density_g_per_cm3": 2.106, "youngs_modulus_gpa": 166.539, "mean_coordination": 3.2, "mean_bond_length_angstrom": 1.615, "formation_energy_ev_per_atom": 0.622, "pressure_gpa": -4.689, "bulk_modulus_gpa": 90.335, "shear_modulus_gpa": 69.814, "hse06_gap_between_levels_at_gamma_ev": 0.396, "failures": ["It gave no response to a field. Its gap in r²SCAN is under 0.25 eV, which is too narrow for a finite field."], "structure_from_the_learned_potential": {"cubic_cell_side_angstrom": 10.438, "positions_angstrom": {"C": [[0.825, 6.558, 9.698], [1.345, 9.419, 4.332], [6.492, 2.38, 4.216], [0.647, 4.647, 7.564], [6.795, 9.815, 6.514], [9.218, 8.118, 3.02], [9.629, 3.192, 2.874], [2.656, 10.23, 7.888], [3.034, 3.742, 2.591], [4.019, 0.124, 1.393], [8.447, 2.589, 0.751], [7.491, 1.791, 0.103], [4.202, 4.912, 0.95], [5.591, 5.897, 8.224], [6.411, 1.141, 4.237], [8.971, 0.521, 3.951], [9.684, 9.195, 6.845], [0.28, 5.111, 4.471], [10.017, 4.524, 0.738], [4.945, 8.152, 1.693], [7.305, 8.825, 7.331], [4.314, 0.294, 9.614], [5.515, 5.249, 9.467], [8.538, 8.283, 6.828], [7.253, 4.855, 4.278], [4.653, 9.342, 0.903], [9.764, 0.188, 7.17], [3.527, 0.46, 2.663], [5.744, 2.733, 8.77], [0.867, 9.109, 9.459], [10.271, 7.231, 5.814], [4.853, 6.944, 7.674], [3.67, 1.969, 5.875], [9.975, 0.659, 8.479], [10.065, 4.415, 2.202], [7.73, 8.065, 3.521], [9.902, 2.867, 4.274], [9.932, 3.215, 9.246], [3.984, 1.054, 0.311], [0.774, 6.345, 5.13], [3.73, 7.687, 7.619], [0.297, 8.522, 6.274], [0.259, 5.291, 10.02], [2.976, 1.715, 2.817], [2.511, 7.807, 8.361], [6.826, 3.693, 4.2], [10.171, 2.462, 7.021], [0.126, 5.351, 3.108], [0.179, 4.413, 8.883], [5.253, 3.857, 9.551], [1.643, 6.633, 8.505], [3.725, 0.545, 8.333], [10.014, 2.129, 8.396], [1.994, 9.082, 8.643], [2.071, 6.118, 5.996], [7.786, 8.953, 0.504], [4.322, 3.672, 0.17], [3.654, 4.957, 2.294], [0.353, 9.847, 1.626], [1.554, 9.144, 5.796], [3.691, 5.894, 3.385], [6.71, 1.847, 9.289], [2.348, 10.279, 6.484], [3.056, 0.67, 5.583], [5.056, 5.878, 0.312], [0.031, 3.882, 5.115], [3.697, 2.445, 0.565], [2.962, 2.89, 3.758], [3.015, 2.629, 1.735], [3.409, 3.12, 5.037], [1.532, 5.745, 7.4], [10.093, 0.045, 0.52], [6.245, 0.514, 7.267], [9.408, 3.422, 0.115], [9.817, 1.334, 6.216], [0.598, 7.873, 10.357], [5.569, 7.008, 0.939], [5.016, 9.529, 9.99], [9.568, 1.559, 4.843], [0.011, 10.271, 9.615], [0.17, 3.695, 6.54], [6.78, 0.596, 8.546], [8.529, 1.007, 2.622], [8.828, 2.273, 2.154], [8.867, 7.125, 6.066]], "Si": [[8.216, 0.304, 0.923], [9.54, 8.388, 1.099], [4.811, 1.722, 7.358], [2.953, 7.803, 5.955], [6.786, 9.284, 9.227], [10.271, 9.709, 3.395], [3.697, 7.711, 3.041], [3.559, 5.117, 5.144], [7.363, 10.011, 4.638], [3.064, 9.928, 4.085], [1.621, 8.378, 1.591], [6.817, 8.001, 1.806], [0.463, 7.156, 3.304], [7.472, 6.581, 4.92], [5.597, 5.936, 6.326]]}}, "structure_relaxed_by_dft": {"cubic_cell_side_angstrom": 10.438, "positions_angstrom": {"C": [[0.869, 6.54, 9.664], [1.335, 9.441, 4.27], [6.516, 2.336, 4.215], [0.715, 4.63, 7.526], [6.807, 9.838, 6.548], [9.22, 8.076, 2.985], [9.683, 3.151, 2.849], [2.675, 10.192, 7.878], [3.011, 3.734, 2.588], [4.094, 0.141, 1.479], [8.469, 2.568, 0.738], [7.458, 1.803, 0.135], [4.077, 4.965, 0.917], [5.459, 5.94, 8.276], [6.388, 1.1, 4.23], [8.963, 0.512, 3.942], [9.659, 9.198, 6.746], [0.346, 5.08, 4.434], [10.055, 4.498, 0.707], [4.937, 8.185, 1.869], [7.287, 8.804, 7.331], [4.263, 0.258, 9.673], [5.467, 5.313, 9.509], [8.551, 8.269, 6.817], [7.319, 4.802, 4.319], [4.676, 9.344, 1.014], [9.781, 0.172, 7.128], [3.733, 0.507, 2.752], [5.705, 2.753, 8.814], [0.85, 9.061, 9.418], [10.316, 7.209, 5.816], [4.877, 7.016, 7.593], [3.626, 2.104, 5.982], [9.981, 0.625, 8.461], [10.116, 4.369, 2.172], [7.753, 7.987, 3.552], [9.948, 2.837, 4.249], [9.953, 3.2, 9.215], [3.959, 1.051, 0.328], [0.841, 6.344, 5.071], [3.724, 7.731, 7.475], [0.307, 8.512, 6.204], [0.332, 5.25, 9.996], [2.91, 1.708, 2.848], [2.549, 7.793, 8.323], [6.86, 3.65, 4.232], [10.232, 2.44, 7.002], [0.182, 5.313, 3.064], [0.247, 4.386, 8.854], [5.185, 3.877, 9.578], [1.721, 6.606, 8.474], [3.728, 0.496, 8.361], [10.048, 2.098, 8.377], [2.004, 9.043, 8.609], [2.137, 6.118, 5.944], [7.747, 8.906, 0.511], [4.202, 3.706, 0.129], [3.605, 4.964, 2.278], [0.362, 9.832, 1.618], [1.588, 9.146, 5.742], [3.775, 5.838, 3.386], [6.66, 1.862, 9.342], [2.339, 10.309, 6.472], [2.87, 0.891, 5.675], [4.975, 5.928, 0.353], [0.086, 3.864, 5.092], [3.607, 2.447, 0.557], [3.03, 2.94, 3.763], [2.909, 2.625, 1.726], [3.459, 3.188, 5.06], [1.614, 5.73, 7.353], [10.044, 10.423, 0.52], [6.258, 0.549, 7.297], [9.417, 3.408, 0.078], [9.861, 1.314, 6.2], [0.561, 7.841, 10.266], [5.498, 6.997, 1.08], [4.986, 9.483, 10.065], [9.595, 1.54, 4.819], [10.422, 10.221, 9.593], [0.224, 3.682, 6.515], [6.769, 0.615, 8.584], [8.519, 0.996, 2.628], [8.853, 2.247, 2.135], [8.933, 7.04, 6.151]], "Si": [[8.18, 0.266, 0.927], [9.514, 8.338, 1.035], [4.796, 1.753, 7.42], [3.014, 7.844, 5.745], [6.737, 9.249, 9.245], [10.226, 9.666, 3.376], [3.782, 7.639, 3.297], [3.629, 5.109, 5.149], [7.356, 9.979, 4.689], [2.495, 0.295, 4.01], [1.635, 8.395, 1.592], [6.801, 7.996, 1.875], [0.491, 7.106, 3.26], [7.563, 6.529, 4.985], [5.61, 5.941, 6.302]]}}, "run_times": ["melt and quenches on learned NEPs in LAMMPS, and an anneal on PET-MAD-S 1.6, 6 runs (100 atoms): 2,613 to 5,685 s each on 4 vCPUs (AMD EPYC, Intel Xeon).", "r²SCAN+rVV10 relaxation in VASP, 5 runs (100 atoms): 238 to 794 s each on 16 vCPUs (AMD EPYC, Intel Xeon).", "a step, with no result, 3 runs: 70 to 4,173 s each on 16 vCPUs (AMD EPYC, Intel Xeon).", "r²SCAN+rVV10 elastic constants in VASP, 5 runs (100 atoms): 501 to 1,278 s each on 16 vCPUs (AMD EPYC, Intel Xeon).", "HSE06 levels in VASP, 3 runs (100 atoms): 64 to 134 s each on 16 vCPUs (AMD EPYC).", "r²SCAN optical spectrum in VASP, 3 runs (100 atoms): 288 to 482 s each on 16 vCPUs (AMD EPYC, Intel Xeon)."]}